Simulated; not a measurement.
{"formula": "ZnO", "space_group": "P6_3mc", "property": "point defect", "of": {"defect": "Hf on Zn's site"}, "method": {"name": "HSE06 supercell at one k-point, with the atoms relaxed from where r²SCAN left them after a search in PBEsol, and corrected for its size, with r²SCAN's changes of energy in a larger supercell of 140 atoms", "program": "VASP 6.6.1, with our DFT code for the band gap and the permittivities, and pydefect 0.10.1 for the correction", "known_error": "Twelve levels of V to Ni in five semiconductors, none an oxide or halide, lay 0.2 eV too near the valence band on average and up to 0.75; those tests had no larger supercell, no relaxation in the hybrid and no 4d or 5d guest. This method failed a later check on impurities of many sorts, though it would have passed without the cases in Ge. It missed 11 of 52 measured levels, and we allowed at most a fifth. With each missed one put at a band edge, it was off by 17% of the gap on average, and a guess of mid-gap by 24%. That leaves out 54 more, which it hadn't settled or hadn't been run for. Of the 33 in hosts other than Ge it missed 2, and was off by 9%, against that guess's 24%."}, "notes": ["Charges from +2 to 0 were calculated, in a supercell of 72 atoms whose images lie 9.7 Å apart. There, at one mean-value k-point, away from Γ, VASP relaxed ten defect structures with PBEsol, and then, with r²SCAN, the best at each charge that the defect held. A relaxation stops, often at its first step in the second functional, once it is predicted to gain under 4 meV more in the first or 8 meV in the second, and that gain is counted. One that runs out of steps may have up to 50 meV left. The size correction (after Kumagai and Oba) uses a static permittivity of 8.8 to 9.7 by axis.", "Each charge's spin was chosen at a k-point that splits degenerate levels, and in PBEsol unless another came close there, so a higher one may be the true one. Only the nearest neighbours are listed, so longer bonds may be left out.", "Spin–orbit coupling is left out, though it is strong in the 5d shell of Hf, so any level or spin that involves that shell is less sure.", "The remaining notes are on the crystal's structure and ground state.", "The gap of an oxide of Zn, Cd, In or tetravalent Sn in r²SCAN is often half the real one."], "caution": "Some of these results are doubtful; see the notes after them.", "values": {"host_band_gap_eV": 2.53, "stable_charges": [2, 1, 0], "further_charges_may_be_stable": true, "transition_levels": [{"charges": "+2/+1", "above_valence_band_eV": 2.4, "below_conduction_band_eV": 0.13, "kind": "shallow donor"}, {"charges": "+1/0", "above_valence_band_eV": 2.49, "below_conduction_band_eV": 0.03, "kind": "shallow donor"}]}, "structure": {"cell": {"a": 3.235, "c": 5.212}, "sites": [["Zn", "2b", "1/3", "2/3", 0], ["O", "2b", "1/3", "2/3", 0.3795]], "relaxed_in": "r²SCAN", "starting_structure": "a measured one from the Crystallography Open Database"}, "ground_state": {"method": "r²SCAN", "program": "our DFT code", "energy_above_hull_meV_per_atom": 0, "magnetic_order": "none"}, "notes_on_the_results": {"notes": ["VASP then relaxed the perfect cell and two of the defect's structures in HSE06, on the same lattice. The perfect cell's atoms hardly moved. The valence-band top is the perfect cell's highest level, moved by r²SCAN's step from its k-point to the true top, and the gap of 2.5 eV is HSE06's by our DFT code.", "With r²SCAN, VASP also relaxed the states that are stable or nearly so in a larger supercell, of 140 atoms whose images lie 12.4 Å apart, and corrected them likewise. That changed their energies by −0.06 eV at +2. HSE06 wasn't run in that cell, and its energies at those charges are given the same changes.", "As the Fermi level rises through the gap, the defect's charge goes from +2 to +1, then 0. (+2/+1) is shallow: no deeper state of its electron was found, and a hydrogen-like model with a calculated band mass of 0.2 free-electron masses binds it by roughly 0.13 eV. (+1/0) is shallow: no deeper state of its electron was found, and a hydrogen-like model with a calculated band mass of 0.2 free-electron masses binds it by roughly 0.034 eV. No negative state was found to be stable in the gap.", "Counting from the valence-band top, the study from r²SCAN's energies, in the same gap, has (+2/+1) shallow, about 0.13 eV from the conduction-band bottom by a hydrogen-like model; (+1/0) shallow, about 0.034 eV from the conduction-band bottom by a hydrogen-like model.", "At a charge of +2, it has 4 O at 1.95 Å, where Zn had 4 O at 1.97 Å.", "In HSE06 some of the charge is in a band at a charge of +1, so that state is left out.", "The defect's own relaxation in HSE06 gained 0.01 eV at +2.", "Where Hf has a partly filled d or f shell, its levels are less sure, since its starting structures and spins come from semilocal functionals, and a hybrid too can misplace such a shell. No run was made at a negative charge, since the search stops where PBEsol shows no level of the defect's own for more electrons, so such a state isn't ruled out.", "These further numbers aren't settled. A state at a charge of +1 isn't counted, since some of the charge is in a band. If it is counted, then by HSE06's own states, at +2 and +1, (+2/+1) lies 0.17 eV inside the conduction band. The energy of so spread an electron depends on the cell. At its one k-point, the perfect crystal's lowest empty level lies 0.88 eV above the conduction-band bottom, and the electron gains up to 0.15 eV by exchange with itself.", "A shallow level's depth isn't the hybrid's own, since the model takes its mass and permittivity from the study in r²SCAN. HSE06 often makes so wide a gap too narrow, by a few tenths of an eV or, in the widest, by over 2 eV, so levels may lie further from one edge or both than is given, and one just inside the true gap may be missed.", "The functionals r²SCAN and HSE06 agree that this defect can turn positive (a donor level), and that it is stable at a charge of +2, +1 and 0. A level counts here however deep it is, and needn't dope the crystal. Further charges may be stable in each. Of the levels that can be compared, (+2/+1) differs most: r²SCAN and HSE06 make it shallow by the same hydrogen-like model, and differ by under 1% of the gap. These results aren't independent: the hybrid starts from r²SCAN's structures and spins and tries no other charge, and r²SCAN takes HSE06's band edges. The defect wasn't calculated in DD-RSH-CAM.", "Across a series of dopants on Zn's site in this crystal, r²SCAN and HSE06 mostly agree on the trend of the levels that both give as values. Among 14 dopants, 63 pairs of those levels have the same charges and lie at least 5% of the gap apart in some functional, and both put 62 of these pairs in the same order. That leaves out any level that one of them doesn't settle, on which they may agree less. On whether a dopant can turn positive, negative, both or neither anywhere in the gap, they agree for 13 of the 13 whose stable charges both give. DD-RSH-CAM has too few of those levels to be compared."]}, "run_times": {"this_property": ["Our DFT code, r²SCAN single point (4 atoms, 245 k-points): 4 s on 4 vCPUs (Intel Xeon Platinum 8488C).", "Our DFT code, HSE06 single point with band energies (4 atoms, 405 k-points, bands at 1 k-point): 16 s on 16 vCPUs (AMD EPYC).", "Our DFT code, r²SCAN single point with band energies (4 atoms, 486 k-points, bands at 4 k-points): 6 s on 4 vCPUs (Intel Xeon Platinum 8488C).", "Our DFT code, r²SCAN DFPT Γ-point phonons, permittivity and Born charges with their ground state (4 atoms, 600 k-points, further k-points of its own for the field's response): 44 s on 4 vCPUs (Intel Xeon).", "pydefect, finite-size charge corrections, 9 runs: 2 to 3 s each on 4 vCPUs (AMD EPYC), summing to 19 s.", "Its runs, timed or not, include those on the perfect crystal, and the semilocal search for the defect's structures."]}}